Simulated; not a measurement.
{"formula": "Sc3FeC4", "space_group": "Immm", "property": "Raman spectrum", "method": {"name": "harmonic modes at Γ, from force constants by displacements in r²SCAN", "program": "The DFT code, with our own scripts for the modes and their symmetries", "known_error": "In our tests on 8 metals, half of 23 measured Raman lines were met within 2.1%, but three were 13 to 15% off."}, "notes": ["Only a few kinds of bond are examined in naming a mode's motion, so it may also stretch others.", "The lines' areas aren't calculated.", "The magnetic order has less symmetry than the atoms, and the modes are averaged over its domains, so any splitting that it causes is left out.", "Scattering by magnons is left out.", "The k-points can move a metal's low modes far: in our tests a denser mesh raised one by half in one metal, and made a large imaginary one real in another.", "The remaining notes are on the crystal's structure and ground state.", "r²SCAN can give a metal moments that are too large, or that the real one lacks, and can choose the wrong order."], "caution": "Some of these results are doubtful; see the notes after them.", "structure": {"cell": {"a": 3.429, "b": 4.368, "c": 11.973}, "sites": [["Sc", "2a", 0, 0, 0], ["Sc", "4j", 0.5, 0, 0.3114], ["Fe", "2c", 0.5, 0.5, 0], ["C", "8l", 0, 0.334, 0.3758]], "relaxed_in": "r²SCAN", "starting_structure": "a measured one from the Crystallography Open Database"}, "values": {"lines_allowed_by_symmetry": 9, "strongest_line_cm-1": null, "strongest_line_percent_of_area": null, "strongest_line_efficiency_1e-9_per_cm_per_sr": null, "total_efficiency_1e-9_per_cm_per_sr": null, "lines": [{"frequency_cm-1": 237, "symmetry": "B2g", "kinetic_energy_and_motion": "Sc 96%"}, {"frequency_cm-1": 296, "symmetry": "B3g", "kinetic_energy_and_motion": "Sc 83%, C 17%"}, {"frequency_cm-1": 306, "symmetry": "Ag", "kinetic_energy_and_motion": "Sc 99%"}, {"frequency_cm-1": 401, "symmetry": "B3g", "kinetic_energy_and_motion": "C 84%, Sc 16%; shifts C₂ groups"}, {"frequency_cm-1": 403, "symmetry": "B2g", "kinetic_energy_and_motion": "C 96%; shifts C₂ groups"}, {"frequency_cm-1": 501, "symmetry": "B1g", "kinetic_energy_and_motion": "C 100%; turns C₂ groups"}, {"frequency_cm-1": 529, "symmetry": "Ag", "kinetic_energy_and_motion": "C 99%; shifts C₂ groups"}, {"frequency_cm-1": 582, "symmetry": "B3g", "kinetic_energy_and_motion": "C 99%; turns C₂ groups"}, {"frequency_cm-1": 1037, "symmetry": "Ag", "kinetic_energy_and_motion": "C 99%; stretches C–C"}], "optical_modes_by_where_symmetry_allows_them": {"Raman": "3Ag + B1g + 2B2g + 3B3g", "infrared": "4B1u + 4B2u + 3B3u", "neither Raman nor infrared": "Au"}}, "ground_state": {"method": "r²SCAN", "program": "dft", "energy_above_hull_meV_per_atom": 0, "magnetic_order": "ferrimagnetic"}, "notes_on_the_results": {"notes": ["In r²SCAN the crystal has no gap, so any laser would be in resonance.", "A separate calculation of its harmonic spectrum, by frozen waves, found no imaginary mode at its own wavevectors.", "The remaining notes are on the crystal's structure and ground state.", "In its magnetic order, a distortion shifts atoms by up to 0.02 Å, which is averaged out in the structure that is given."]}, "run_times": {"this_property": ["r²SCAN finite-difference Γ-point phonons with their ground state, with its SCF unconverged (16 atoms, 525 k-points, spin-polarised): 3.6 min on 16 vCPUs (AMD EPYC).", "r²SCAN finite-difference Γ-point phonons with their ground state (16 atoms, 525 k-points, spin-polarised): 40 min on 16 vCPUs (AMD EPYC).", "Together these used 12 vCPU-hours."]}}